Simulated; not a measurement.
{"formula": "SrF2", "space_group": "Fm-3m", "property": "the gap and the moments in HISS, a hybrid with two range separations", "method": {"name": "a middle-range hybrid, starting from the crystal as relaxed in r²SCAN", "program": "dft", "run_in": "HISS", "in_general": "HISS has exact exchange only at middle range (Lucero et al., 2012). Spin–orbit coupling and zero-point motion are left out. Allowing for those, in our tests it usually beat HSE06 in main-group semiconductors above 1.5 eV (tetrahedral ones mostly within 0.3), copper and silver halides, and wide-gap ionic crystals, though there it stays too narrow. Narrower gaps were too wide, and transition-metal oxides' by up to 3 eV. The DFT code gives the levels and the moments, and our own scripts find the band edges among them.", "caveats": ["The authors of HISS fitted its three parameters partly to the band gaps of a small set of solids, and this crystal may have been among them."]}, "notes": ["The DFT code calculated the crystal as relaxed in r²SCAN, with no atom moved, in HISS, which has exact exchange only at middle range, on PBE: at most 36%, where two electrons are 0.8 Å apart, and none where they meet or are far apart."], "structure": {"cell": {"a": 5.791}, "sites": [["Sr", "4a", 0, 0, 0], ["F", "8c", 0.25, 0.25, 0.25]], "relaxed_in": "r²SCAN", "starting_structure": "a measured one from the Crystallography Open Database"}, "values": {"band_gap_by_HISS_in_eV": 10.15, "excess_of_the_least_direct_gap_over_the_band_gap_by_HISS_in_eV": 0.09}, "notes_on_the_results": {"notes": ["Band gap (HISS): 10.15 eV, indirect, from X to Γ. The least direct gap is 10.25 eV, at Γ. r²SCAN's own gap is 7.60 eV, and its least direct gap is 7.70 eV."]}, "run_times": {"this_calculation": ["HISS single point with band energies (3 atoms, 5×5×5 k-mesh, bands at 4 k-points): 5 s on 16 vCPUs (AMD EPYC)."]}}